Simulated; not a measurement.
{"formula": "Na2In2As3", "space_group": "C2/m", "property": "Bader charges", "method": {"name": "r²SCAN+rVV10, with Bader's analysis of the density", "program": "our DFT code", "known_error": "In our tests on over 100 crystals, our DFT code's and VASP's mean charges of an element differed by 0.01 e in the median, and by about 0.3 e at most, in perchlorates, where our DFT code's match a calculation with all the electrons."}, "notes": ["Sites are numbered by element in the order of the structure's list, and are given only where an element's atoms differ by 0.05 e or more.", "A Bader charge is not an oxidation state: in a salt it's usually smaller, and in an alloy it also counts how the atoms share the space.", "Our own script averages the atoms' charges, and gives any maximum of the density on a bond between two like atoms of a non-metal or metalloid to those atoms.", "Electrons between the atoms, as in an electride, count as an atom's unless the density has a maximum there."], "caution": "The crystal's structure or ground state is in some doubt; see the notes after the results.", "values": {"mean_charges_e": {"Na": 0.84, "In": 0.68, "As": -1.01}, "charges_of_unlike_sites_e": {"As1": -1.1, "As2": -1.01, "As3": -0.92}, "mean_basin_volumes_Å3": {"Na": 9.8, "In": 23.2, "As": 35.3}}, "structure": {"cell": {"a": 16.499, "b": 4.388, "c": 12.056, "beta": 127.99}, "sites": [["Na", "4i", 0.1106, 0, 0.4771], ["Na", "4i", 0.2264, 0, 0.8207], ["In", "4i", 0.0983, 0, 0.1671], ["In", "4i", 0.4539, 0, 0.2024], ["As", "4i", 0.1234, 0, 0.9684], ["As", "4i", 0.3423, 0, 0.676], ["As", "4i", 0.4141, 0, 0.3829]], "relaxed_in": "r²SCAN+rVV10", "starting_structure": "a calculated one from the Alexandria database"}, "ground_state": {"method": "r²SCAN+rVV10", "program": "our DFT code", "energy_above_hull_meV_per_atom": 61, "magnetic_order": "none"}, "notes_on_the_results": {"notes": ["The remaining notes are on the crystal's structure and ground state.", "The ground state's bands, in r²SCAN+rVV10, touch or overlap only slightly, and that functional can close a real gap."]}, "run_times": {"this_property": ["Our DFT code, r²SCAN+rVV10 single point with Bader charges (14 atoms, 300 k-points): 34 s on 16 vCPUs (Intel Xeon)."]}}